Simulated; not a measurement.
{"formula": "KTlO2", "space_group": "R-3m", "property": "Seebeck coefficient against doping and temperature", "of": {"carriers": "electrons"}, "method": {"name": "Boltzmann equation at a constant relaxation time, on r²SCAN's bands with spin–orbit coupling", "program": "Our DFT code and BoltzTraP2 26.3.1", "known_error": "In our only tests with gaps over 1 eV in r²SCAN, on three oxides and TiCoSb, whose gaps reach 2.2 eV, it fell short of all 14 measured coefficients, typically by a third."}, "notes": ["BoltzTraP2 interpolated the bands from 236 k-points that symmetry leaves distinct, and misses further points near the edges by about 1 meV.", "Each mass is that of one parabolic band with as many electrons and the same conductivity or Seebeck coefficient.", "The values without an axis are for grains of all orientations side by side.", "While one sign of carrier conducts, the coefficient depends on how the relaxation time changes with energy, and not on its length. The second set of values has scattering in proportion to the density of states, which in doped crystals missed measurements by more, nearly always falling short, and sometimes had the wrong sign.", "The highest power factor is sought among the dopings of 10¹⁷ to 10²¹ per cm³ that give the coefficient the carriers' own sign, and leave the Fermi level within 0.5 eV of the gap.", "Doping only moves the Fermi level in the static crystal's bands, which is crude at 10²¹ per cm³. Phonon drag and polarons are left out, and whether the crystal can be so doped or so heated isn't calculated.", "The remaining notes are on the crystal's structure and ground state.", "The gap in r²SCAN is typically 20 to 30% too narrow, by our tests."], "caution": "Some of these results are doubtful; see the notes after them.", "values": {"net_doping_per_cm3": [1e+18, 1e+19, 1e+20, 1e+21], "seebeck_coefficient_microvolt_per_K": {"300 K": [-351, -167, -48, null], "600 K": [-442, -249, -92, null], "900 K": [-496, -302, -130, null]}, "seebeck_coefficient_with_scattering_by_density_of_states_microvolt_per_K": {"300 K": [-300, -125, -25, null], "600 K": [-389, -199, -53, null], "900 K": [-441, -247, -81, null]}, "seebeck_coefficient_by_axis_microvolt_per_K": {"a": {"300 K": [-352, -167, -49, null], "600 K": [-443, -250, -94, null], "900 K": [-497, -304, -132, null]}, "c": {"300 K": [-350, -165, -46, null], "600 K": [-440, -246, -88, null], "900 K": [-492, -297, -124, null]}}, "conductivity_over_relaxation_time_1e18_per_ohm_m_s": {"300 K": [0.083, 0.82, 7.3, null], "600 K": [0.079, 0.78, 7.1, null], "900 K": [0.075, 0.74, 6.8, null]}, "conductivity_over_relaxation_time_by_axis_1e18_per_ohm_m_s": {"a": {"300 K": [0.09, 0.89, 8.0, null], "600 K": [0.086, 0.85, 7.8, null], "900 K": [0.083, 0.81, 7.6, null]}, "c": {"300 K": [0.069, 0.67, 5.8, null], "600 K": [0.064, 0.63, 5.6, null], "900 K": [0.06, 0.59, 5.3, null]}}, "undoped_seebeck_coefficient_microvolt_per_K": {"900 K": -556}, "undoped_seebeck_coefficient_with_scattering_by_density_of_states_microvolt_per_K": {"900 K": -658}, "undoped_seebeck_coefficient_by_axis_microvolt_per_K": {"a": {"900 K": -526}, "c": {"900 K": -642}}, "undoped_conductivity_over_relaxation_time_1e18_per_ohm_m_s": {"900 K": 0.0065}, "undoped_conductivity_over_relaxation_time_by_axis_1e18_per_ohm_m_s": {"a": {"900 K": 0.0072}, "c": {"900 K": 0.0049}}, "undoped_carriers_of_each_sign_per_cm3": {"900 K": 7.9e+16}, "fermi_level_above_the_conduction_band_bottom_eV": {"300 K": [-0.04, 0.04, 0.22, null], "600 K": [-0.13, 0.0, 0.21, null], "900 K": [-0.25, -0.07, 0.19, null]}, "conductivity_mass_in_electron_masses": {"300 K": [0.34, 0.34, 0.39, null], "600 K": [0.36, 0.36, 0.4, null], "900 K": [0.38, 0.38, 0.41, null]}, "seebeck_mass_in_electron_masses": {"300 K": [0.33, 0.33, 0.35, null], "600 K": [0.34, 0.34, 0.35, null], "900 K": [0.34, 0.35, 0.36, null]}, "highest_power_factor_over_relaxation_time_1e10_W_per_m_K2_s": {"300 K": 2.3, "600 K": 6.4, "900 K": 11}, "doping_at_that_power_factor_per_cm3": {"300 K": 2e+19, "600 K": 5e+19, "900 K": 9e+19}, "seebeck_coefficient_at_that_power_factor_microvolt_per_K": {"300 K": -133, "600 K": -136, "900 K": -137}, "gap_of_these_bands_eV": 1.25}, "structure": {"cell": {"a": 3.449, "c": 18.302}, "sites": [["K", "3a", 0, 0, 0], ["Tl", "3b", 0, 0, 0.5], ["O", "6c", 0, 0, 0.232]], "relaxed_in": "r²SCAN", "starting_structure": "a calculated one from the Materials Project"}, "ground_state": {"method": "r²SCAN", "program": "our DFT code", "energy_above_hull_meV_per_atom": 0, "magnetic_order": "none"}, "repeats": [{"of": "Boltzmann transport at a constant relaxation time", "report": ["Where the record gives no value, any figure that this repeat has for it isn't a value either.", "It rests on VASP's bands in r²SCAN, with spin–orbit coupling. Only the bands were repeated. Any amount by which they were moved apart is set by the first code's gaps, and is unchecked. The interpolation, the sums and what is assumed of the scattering are the same for both codes.", "The bands then have a gap of 1.25 eV.", "At the same dopings, the Seebeck coefficients in μV/K are −352, −167, −48 and none at 300 K; −443, −250, −92 and none at 600 K; −496, −303, −130 and none at 900 K.", "Undoped, the coefficient is −555 at 900 K.", "The doped conductivities over the relaxation time, in 10¹⁸/(Ω m s), are 0.083, 0.82, 7.2 and none at 300 K; 0.079, 0.78, 7.1 and none at 600 K; 0.075, 0.74, 6.8 and none at 900 K."], "run_times": {"this_calculation": ["BoltzTraP2, band interpolation and Boltzmann transport (4 atoms, 6 bands, 236 irreducible k-points): 6 s on 4 vCPUs (AMD EPYC).", "BoltzTraP2, band interpolation and search for valleys (4 atoms, 6 bands, 236 irreducible k-points): 5 s on 4 vCPUs (AMD EPYC)."]}}], "notes_on_the_results": {"notes": ["The bands have a gap of 1.25 eV, against a gap of 1.30 eV without spin–orbit coupling.", "Within 0.3 eV of their bottom, the conduction bands have minima at Γ (one valley).", "The undoped values hang on the gap, and the coefficient above all on the assumption that electrons and holes have the same relaxation time. At 900 K they hold only for a perfect crystal, since a real one's defects can outnumber so few carriers. At 300 and 600 K the gap is too wide for the sums to give them.", "A null Seebeck coefficient at one doping is where the Fermi level would lie over 0.5 eV beyond the gap, which wasn't calculated."]}, "run_times": {"this_property": ["Our DFT code, r²SCAN+SOC single point with band energies, 2 runs (4 atoms, 196 k-points): 11 s (bands at 18 k-points) and 18 s (bands at 80 k-points) on 4 vCPUs (Intel Xeon).", "Our DFT code, r²SCAN+SOC single point with band energies (4 atoms, 196 k-points, bands at 174 k-points): 10 s on 16 vCPUs (Intel Xeon).", "BoltzTraP2, band interpolation and Boltzmann transport (4 atoms, 6 bands, 236 irreducible k-points): 8 s on 4 vCPUs (AMD EPYC).", "BoltzTraP2, band interpolation and search for valleys (4 atoms, 6 bands, 236 irreducible k-points): 6 s on 4 vCPUs (AMD EPYC).", "Together these used 5.5 vCPU-minutes."]}}